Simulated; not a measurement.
{"formula": "NdS2", "space_group": "P2_1/c", "property": "Bader charges", "method": {"name": "r²SCAN, with Bader's analysis of the density", "program": "our DFT code", "known_error": "In our tests on ten compounds of lanthanides with 4f in the core, our DFT code's charge on the lanthanide was 0.03 to 0.08 e higher than VASP's, and no other element's differed by more."}, "notes": ["Sites are numbered by element in the order of the structure's list, and are given only where an element's atoms differ by 0.05 e or more.", "A Bader charge is not an oxidation state: in a salt it's usually smaller, and in an alloy it also counts how the atoms share the space.", "Our own script averages the atoms' charges, and gives any maximum of the density on a bond between two like atoms of a non-metal or metalloid to those atoms.", "The remaining notes are on the crystal's structure and ground state.", "Nd is calculated as trivalent, with its 4f electrons held in the core, so their moment and levels are left out. Its PAW file is pslibrary's, regenerated with an added f projector that was set by agreement with VASP."], "values": {"mean_charges_e": {"Nd": 1.96, "S": -0.98}, "charges_of_unlike_sites_e": {"S1": -1.3, "S2": -0.66}, "mean_basin_volumes_Å3": {"Nd": 18.2, "S": 24.2}}, "structure": {"cell": {"a": 8.13, "b": 4.052, "c": 8.074, "beta": 90.05}, "sites": [["Nd", "4e", 0.2244, 0.2099, 0.3704], ["S", "4e", 0.1328, 0.7383, 0.1255], ["S", "4e", 0.4973, 0.6545, 0.3928]], "relaxed_in": "r²SCAN", "starting_structure": "a calculated one from the Materials Project"}, "ground_state": {"method": "r²SCAN", "program": "our DFT code", "energy_above_hull_meV_per_atom": 0, "magnetic_order_without_4f_moments": "none"}, "notes_on_the_results": {"notes": ["The remaining notes are on the crystal's structure and ground state.", "At its size, the gap in r²SCAN is typically 20 to 40% too narrow, by our tests, and can be under half the real one."]}, "run_times": {"this_property": ["Our DFT code, r²SCAN single point with Bader charges (12 atoms, 168 k-points): 21 s on 4 vCPUs (AMD EPYC)."]}}